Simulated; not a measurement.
{"formula": "BaAg2As2", "space_group": "I4/mmm", "property": "orbital make-up of the electronic states", "method": {"name": "r²SCAN, with Löwdin's projections of the states", "program": "our DFT code", "known_error": "In our tests on 61 crystals, our DFT code and VASP agreed within 0.05 eV on a centre and 1 point on a share nine times in ten, but another choice of orbitals often changes a share by 10 to 60% of itself, and typically moves a centre by 0.1 eV, or by 0.3 for an early metal's d and 0.7 for a metal's p."}, "notes": ["Our DFT code projects the states on free atoms' orbitals, made orthogonal by Löwdin's method, and our own script averages over energy, so counts and shares are approximate.", "A shell's centre is the mean energy of the middle 80% of its filled states, over all its element's atoms, and its marks are the means around their 10% and 90% points. Its count includes its share of the bonds, so a formally empty shell has one too.", "Energies are from the Fermi level, and states are counted down to −12 eV, or −17 for Ba 5p, As 4s and As 4p. A shell may have gaps between its marks, so its centre is a mean and needn't be a level. Weight in a distant band can pull a mark far out, and the centre too.", "Densities of states are of both spins, and are converged to about 5%, except beside narrow peaks and in dips. Those at the Fermi level are averaged over about 0.1 eV, so beside a steep edge they take in its tail.", "The rest of the states lies in shells that aren't named, such as most elements' outer s, or in no orbital, as between the atoms. Most metals' empty p shells aren't projected on, so their neighbours' counts and shares take in part of that weight.", "The empty d shell of Ba is projected on for the shares, and not for the counts.", "The d shell of Ba is wide enough to take in part of the neighbours' states, so its weight at the Fermi level can be too high.", "These states are calculated without spin–orbit coupling, which would split Ba 5p."], "values": {"filled_shells": {"Ba 5p": {"electrons_per_atom": 6.0, "centre_eV": -14.05, "lower_mark_eV": -14.4, "upper_mark_eV": -13.2}, "Ag 4d": {"electrons_per_atom": 9.8, "centre_eV": -5.13, "lower_mark_eV": -5.9, "upper_mark_eV": -3.8}, "As 4s": {"electrons_per_atom": 1.8, "centre_eV": -11.26, "lower_mark_eV": -13.0, "upper_mark_eV": -6.4}, "As 4p": {"electrons_per_atom": 4.2, "centre_eV": -3.33, "lower_mark_eV": -6.4, "upper_mark_eV": -1.1}}, "states_at_the_fermi_level_per_eV_per_atom": 0.31, "mean_states_per_eV_per_atom_in_ranges_from_the_fermi_level": {"−1.5 to 0 eV": 0.26, "−0.3 to 0 eV": 0.19, "0 to 0.3 eV": 0.47, "0 to 1.5 eV": 0.29}, "shares_at_the_fermi_level_percent": {"As 4p": 52, "Ba 5d": 22, "As 4s": 8, "Ag 4d": 6, "the rest": 13}, "states_at_the_fermi_level_per_eV_per_atom_of_its_element": {"Ba 5d": 0.34, "Ag 4d": 0.047, "As 4s": 0.06, "As 4p": 0.4}}, "structure": {"cell": {"a": 4.573, "c": 11.256}, "sites": [["Ba", "2a", 0, 0, 0], ["Ag", "4d", 0, 0.5, 0.25], ["As", "4e", 0, 0, 0.3844]], "relaxed_in": "r²SCAN", "starting_structure": "a measured one from the Crystallography Open Database"}, "ground_state": {"method": "r²SCAN", "program": "our DFT code", "energy_above_hull_meV_per_atom": 17, "magnetic_order": "none"}, "notes_on_the_results": {"notes": ["Within 1.5 eV of the Fermi level the density of states, per eV and atom and averaged over about 0.1 eV, is highest (0.49) at +0.20 eV. It stays above half of that from −0.08 to +0.78 eV. Within 1.5 eV of the Fermi level it is lowest (0.16) at +1.40 eV."]}, "run_times": {"this_property": ["Our DFT code, r²SCAN single point with density of states, 2 runs (5 atoms, 9×9×9 k-mesh, 16×16×16 k-mesh for the density of states): 9 to 17 s each on 16 vCPUs (AMD EPYC).", "Of these, the runs added for the analysis of the shells (methods run: r²SCAN) used 2.4 vCPU-minutes.", "Of these, the runs added for the analysis of the Fermi level (methods run: r²SCAN) used 4.5 vCPU-minutes.", "A calculation may also rest on runs that weren't added for it."]}}